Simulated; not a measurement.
{"formula": "MoNi3Pt12", "space_group": "P4/mmm", "property": "Bader charges", "method": {"name": "r²SCAN, with Bader's analysis of the density", "program": "our DFT code", "known_error": "In our tests on over 100 crystals, our DFT code's and VASP's mean charges of an element differed by 0.01 e in the median, and by about 0.3 e at most, in perchlorates, where our DFT code's match a calculation with all the electrons."}, "notes": ["Sites are numbered by element in the order of the structure's list, and are given only where an element's atoms differ by 0.05 e or more.", "A Bader charge is not an oxidation state: in a salt it's usually smaller, and in an alloy it also counts how the atoms share the space.", "Our own script averages the atoms' charges, and gives any maximum of the density on a bond between two like atoms of a non-metal or metalloid to those atoms.", "Electrons between the atoms, as in an electride, count as an atom's unless the density has a maximum there.", "The values leave out spin–orbit coupling.", "The remaining notes are on the crystal's structure and ground state.", "r²SCAN can give a metal moments that are too large, or that the real one lacks, and can choose the wrong order."], "structure": {"cell": {"a": 3.881, "c": 15.433}, "sites": [["Mo", "1a", 0, 0, 0], ["Ni", "1b", 0, 0, 0.5], ["Ni", "2g", 0, 0, 0.2542], ["Pt", "1c", 0.5, 0.5, 0], ["Pt", "1d", 0.5, 0.5, 0.5], ["Pt", "2h", 0.5, 0.5, 0.2522], ["Pt", "4i", 0, 0.5, 0.1263], ["Pt", "4i", 0, 0.5, 0.3767]], "relaxed_in": "r²SCAN", "starting_structure": "a calculated one from the Alexandria database"}, "values": {"mean_charges_e": {"Mo": 1.3, "Ni": 0.54, "Pt": -0.24}, "charges_of_unlike_sites_e": {"Ni1": 0.58, "Ni2": 0.51, "Pt1": -0.38, "Pt2": -0.17, "Pt3": -0.22, "Pt4": -0.29, "Pt5": -0.19}, "mean_basin_volumes_Å3": {"Mo": 11.9, "Ni": 10.0, "Pt": 15.9}}, "ground_state": {"method": "r²SCAN", "program": "our DFT code", "energy_above_hull_meV_per_atom": 31, "magnetic_order": "antiferromagnetic"}, "run_times": {"this_property": ["Our DFT code, r²SCAN single point with Bader charges (32 atoms, 432 k-points, spin-polarised): 7.8 min on 16 vCPUs (Intel Xeon)."]}}